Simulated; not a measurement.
{"formula": "Eu2Co(BO3)2", "space_group": "C2/m", "property": "band gap", "method": {"name": "HSE06, without phonons or spin–orbit coupling", "program": "our DFT code", "known_error": "In our tests on three rock-salt chalcogenides of divalent europium, HSE06's gap was 1 to 1.5 eV narrower than the measured one, and we have no test on its other compounds."}, "notes": ["The least direct gap is taken within one spin.", "With divalent europium this gap depends on the code: VASP's is usually about 0.3 eV narrower than our DFT code's.", "HSE06 can hold up moments and open a false gap in a compound that is really a metal, as many with one d electron or a mixed valence are.", "HSE06 with spin–orbit coupling isn't set up here for magnets.", "Coordinates of k are in the reciprocal axes of the conventional cell.", "The remaining notes are on the crystal's structure and ground state.", "r²SCAN can make the volume of a compound of divalent Eu 5% too small.", "r²SCAN+U can choose the wrong magnetic order, or give one to a crystal that really has none."], "caution": "The crystal's structure or ground state is in some doubt; see the notes after the results.", "structure": {"cell": {"a": 9.073, "b": 5.098, "c": 6.072, "beta": 117.66}, "sites": [["Eu", "4i", 0.2059, 0, 0.6934], ["Co", "2a", 0, 0, 0], ["B", "4i", 0.4506, 0, 0.2442], ["O", "4i", 0.2819, 0, 0.1566], ["O", "8j", 0.039, 0.2675, 0.2877]], "relaxed_in": "r²SCAN+U (U = 2.3 eV on Co)", "starting_structure": "a calculated one from the Open Quantum Materials Database"}, "values": {"band_gap_eV": 1.22, "gap_type": "indirect, but nearly direct", "valence_top_at": "zone-boundary point k = (0, 0, 0.5)", "conduction_bottom_at": "Γ", "least_direct_gap_eV": 1.23, "least_direct_gap_at": "Γ", "band_gap_with_spin_orbit_eV": null, "sizes_of_the_largest_moments_within_atomic_spheres_μB": {"Eu": 6.79, "Co": 2.62}}, "ground_state": {"method": "r²SCAN+U", "program": "our DFT code", "energy_above_hull_meV_per_atom": 82, "band_gap_eV": 0.0, "magnetic_order": "ferrimagnetic", "kind_of_order_is_decided_in_this_method": false}, "notes_on_the_results": {"notes": ["Both edges belong to the majority spin.", "The structure was relaxed as a metal's, since r²SCAN+U leaves it no gap.", "The remaining notes are on the crystal's structure and ground state.", "The lowest calculated mixture of competing phases rests on the fitted energy of Co, with which that metal's compounds are usually off by 0.1 eV for each of its atoms, and seldom by over 0.3. Alloys and other metal-rich compounds of Co are left out in r²SCAN+U, and one of them might lower the mixture.", "Going by its formulas, the lowest mixture of competing phases holds more trivalent Eu than the crystal does. r²SCAN binds that ion too weakly, and so puts the crystal too low against that mixture.", "The magnetic order is undecided, since the lowest states are too close to rank with confidence.", "The ground state's Fermi level lies about 0.2 eV below a gap of about 1.0 eV, with 1 hole between them for every 11 atoms. r²SCAN puts europium's filled 4f states too high, which often closes a gap, and then makes its magnetic order unreliable. In that functional the crystal's electrons nearly fill whole bands, so the real one may well be a semiconductor."]}, "run_times": {"this_property": ["Our DFT code, HSE06 single point with band energies, 2 runs (11 atoms, 135 k-points, spin-polarised): 36 s (bands at 5 k-points) and 73 s (bands at 7 k-points) on 16 vCPUs."]}}